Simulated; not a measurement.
{"material": "amorphous La₂O₃", "defect": "W in place of La", "method": "These results are calculated by density functional theory, in the hybrid HSE06 unless a key names another functional. The film is modelled by 6 periodic cells, with no surface, which were chosen from 9 for a low energy and a wide gap. First the learned potential PET-MAD-S 1.6 quenched them from the melt at about 400 K/ps, with springs to keep hot anions from pairing. r²SCAN then aged each by keeping whichever of over 100 local disturbances lowered it, and r²SCAN+rVV10 relaxed it to zero stress. Plain r²SCAN then relaxed its atoms once more. Each site is a random La atom of a cell. The film only relaxes about the defect, and isn't melted or annealed with it, so an impurity that was there during growth may be bonded otherwise. Our plane-wave PAW DFT code relaxed each charge at fixed volume and spin, first in r²SCAN (500 eV) from distorted starts and from the neighbouring charges' structures, and then in HSE06 (450 eV) from the best of those, at Γ. Spin–orbit coupling and zero-point motion are left out. Charged cells have Kumagai and Oba's correction, and vertical levels that of Gake et al., both in our own code, with the film's dielectric constants from perturbation theory in r²SCAN, at Γ in one to three of its cells.", "known_error": "In our tests, mostly on vacancies, H and main-group guests in oxides and nitrides, a site's thermodynamic level in HSE06 moved by 0.05 eV in VASP at the same structures (root mean square), by 0.2 in a cell four times as large, and by 0.2 with 60% more starts, which moved a mean of six sites by 0.1. Most hardly moved, and a few by 1 eV or more. Those starts moved HSE06's vertical levels by 0.4 eV, and formation energies in both HSE06 and r²SCAN by 0.2, apart from two sites in Si₃N₄. Where we compared them, HSE06's gaps of such cells lay from about 1.5 eV under measured ones (SiO₂ and AlN) to about 1 over (Nb₂O₅), so whether a level near an edge is in a real film's gap isn't settled.", "check_against_measurements": "In HSE06, eleven vertical levels in amorphous oxides were 0.9 eV from measured absorption, photoemission and detrapping energies (root mean square), which misses our bar of 0.6, though an absorption also has the attraction that these leave out. The error in a change was 1.2 eV, against 2.1 for predicting none. HSE06's thermodynamic levels in two silicate glasses failed against redox potentials in melts: under 80% of pairs were in order, and changes were worse than predicting none. A melt compensates each charge and these cells don't, and the errors follow the defect's charge, by about 1 eV for each unit.", "definitions": "A level is the Fermi level at which two relaxed charges are equal in energy, whatever barrier lies between them. A vertical level keeps the atoms of its first charge, and has no attraction between electron and hole. Each method's edges are its own highest filled and lowest empty levels of the same cell with nothing added. They can be tail states, and they and the film's own traps can lie on the miscoordinated atoms that a fast quench leaves. U is the level at which a charge gains an electron less that at which it loses one. It is given only at sites where every carrier is on or beside the defect, and the spin on the W changes in both steps with no bond between anions made or broken, so its mean needn't be the difference of the mean levels. A carrier counts as spread if under about half of it lies in a sphere of 15 atoms' volume. So small a cell can't hold a shallow, hydrogen-like state. A state with no unpaired electron is spin-restricted. Each method has its own state of each charge, which is the lowest that it found, except that one with a spread carrier has to be 0.7 eV lower to count, and one with a carrier trapped elsewhere 0.5 eV. Charges that weren't tried can be lower, as the film itself can trap further carriers. A bond is any contact within 0.45 Å of the covalent radii's sum that no third atom bridges at over 80°. Formation energies have the Fermi level at the method's own valence edge, and exchange atoms with bcc W and double hcp La. They leave out what the glass itself gained, where undoing the defect shows a gain. If the W held all the change, its formal valence would be the charge plus 3.", "charges_tried": ["+3", "+2", "+1", "0", "−1"], "sites": 4, "further_sites_left_out_as_their_cells_began_to_crystallise_in_the_search": ["site 4 of 6", "site 6 of 6"], "levels": [{"charges": "+3/+2", "above_valence_edge_in_hse06_ev": {"mean": 3.18, "standard_deviation": 0.19, "sites": 4}, "below_conduction_edge_in_hse06_ev": {"mean": 1.6, "standard_deviation": 0.29, "sites": 4}, "above_valence_edge_by_site_in_hse06_ev": [2.92, 3.21, 3.24, 3.35], "above_valence_edge_in_r2scan_ev": {"mean": 2.53, "standard_deviation": 0.21, "sites": 4}}, {"charges": "+2/+1", "above_valence_edge_in_hse06_ev": {"mean": 3.3, "standard_deviation": 0.22, "sites": 4}, "below_conduction_edge_in_hse06_ev": {"mean": 1.47, "standard_deviation": 0.26, "sites": 4}, "above_valence_edge_by_site_in_hse06_ev": [3.43, 3.01, 3.27, 3.5], "above_valence_edge_in_r2scan_ev": {"mean": 2.6, "standard_deviation": 0.19, "sites": 4}}, {"charges": "+1/0", "above_valence_edge_in_hse06_ev": {"mean": 3.8, "standard_deviation": 0.09, "sites": 4}, "below_conduction_edge_in_hse06_ev": {"mean": 0.97, "standard_deviation": 0.14, "sites": 4}, "above_valence_edge_by_site_in_hse06_ev": [3.89, 3.69, 3.85, 3.78], "above_valence_edge_in_r2scan_ev": {"mean": 3.09, "standard_deviation": 0.1, "sites": 4}}, {"charges": "0/−1", "above_valence_edge_in_hse06_ev": {"mean": 4.09, "standard_deviation": 0.17, "sites": 4}, "below_conduction_edge_in_hse06_ev": {"mean": 0.69, "standard_deviation": 0.16, "sites": 4}, "above_valence_edge_by_site_in_hse06_ev": [4.31, 3.92, 4.13, 3.99], "above_valence_edge_in_r2scan_ev": {"mean": 3.35, "standard_deviation": 0.12, "sites": 4}}, {"charges": "+3/+1", "above_valence_edge_in_hse06_ev": {"mean": 3.24, "standard_deviation": 0.14, "sites": 4}, "below_conduction_edge_in_hse06_ev": {"mean": 1.54, "standard_deviation": 0.23, "sites": 4}, "above_valence_edge_by_site_in_hse06_ev": [3.17, 3.11, 3.25, 3.42], "above_valence_edge_in_r2scan_ev": {"mean": 2.56, "standard_deviation": 0.12, "sites": 4}}], "vertical_levels": [{"from_charge": "+3", "to_charge": "+2", "above_valence_edge_in_hse06_ev": {"mean": 4.3, "standard_deviation": 0.22, "sites": 4}, "below_conduction_edge_in_hse06_ev": {"mean": 0.48, "standard_deviation": 0.32, "sites": 4}, "above_valence_edge_by_site_in_hse06_ev": [3.98, 4.41, 4.36, 4.44]}, {"from_charge": "+2", "to_charge": "+3", "above_valence_edge_in_hse06_ev": {"mean": 1.72, "standard_deviation": 0.36, "sites": 4}, "below_conduction_edge_in_hse06_ev": {"mean": 3.06, "standard_deviation": 0.39, "sites": 4}, "above_valence_edge_by_site_in_hse06_ev": [1.84, 1.36, 1.51, 2.18]}, {"from_charge": "+2", "to_charge": "+1", "above_valence_edge_in_hse06_ev": {"mean": 4.4, "standard_deviation": 0.08, "sites": 3}, "below_conduction_edge_in_hse06_ev": {"mean": 0.4, "standard_deviation": 0.06, "sites": 3}, "above_valence_edge_by_site_in_hse06_ev": [4.48, 4.39, 4.33, null], "notes_on_hse06": ["At 1 of the 4 sites there is no value, as a carrier lay away from the defect, the orbital nearest the gap wasn't the defect's, the changed state wasn't found on it, or a calculation failed. The mean leaves such sites out."]}, {"from_charge": "+1", "to_charge": "+2", "above_valence_edge_in_hse06_ev": {"mean": 1.93, "standard_deviation": 0.35, "sites": 4}, "below_conduction_edge_in_hse06_ev": {"mean": 2.85, "standard_deviation": 0.32, "sites": 4}, "above_valence_edge_by_site_in_hse06_ev": [2.32, 1.66, 2.12, 1.6]}, {"from_charge": "+1", "to_charge": "0", "above_valence_edge_in_hse06_ev": {"mean": 4.7, "sites": 1}, "below_conduction_edge_in_hse06_ev": {"mean": 0.12, "sites": 1}, "above_valence_edge_by_site_in_hse06_ev": [null, 4.7, null, null], "notes_on_hse06": ["At 3 of the 4 sites there is no value, as a carrier lay away from the defect, the orbital nearest the gap wasn't the defect's, the changed state wasn't found on it, or a calculation failed. The mean leaves such sites out."]}, {"from_charge": "0", "to_charge": "+1", "above_valence_edge_in_hse06_ev": {"mean": 2.59, "standard_deviation": 0.27, "sites": 4}, "below_conduction_edge_in_hse06_ev": {"mean": 2.18, "standard_deviation": 0.33, "sites": 4}, "above_valence_edge_by_site_in_hse06_ev": [2.69, 2.2, 2.8, 2.68]}, {"from_charge": "0", "to_charge": "−1", "above_valence_edge_in_hse06_ev": {"mean": 4.94, "sites": 1}, "below_conduction_edge_in_hse06_ev": {"mean": -0.12, "sites": 1}, "above_valence_edge_by_site_in_hse06_ev": [null, 4.94, null, null], "notes_on_hse06": ["At 3 of the 4 sites there is no value, as a carrier lay away from the defect, the orbital nearest the gap wasn't the defect's, the changed state wasn't found on it, or a calculation failed. The mean leaves such sites out.", "At 1 of the 4 sites it lies within the conduction band."]}, {"from_charge": "−1", "to_charge": "0", "above_valence_edge_in_hse06_ev": {"mean": 2.92, "standard_deviation": 0.28, "sites": 4}, "below_conduction_edge_in_hse06_ev": {"mean": 1.85, "standard_deviation": 0.28, "sites": 4}, "above_valence_edge_by_site_in_hse06_ev": [3.09, 2.86, 3.19, 2.56]}], "u_by_charge_in_hse06_ev": {"+2": {"mean": 0.12, "standard_deviation": 0.3, "sites": 4}, "+1": {"mean": 0.5, "standard_deviation": 0.17, "sites": 4}, "0": {"mean": 0.29, "standard_deviation": 0.09, "sites": 4}}, "states_in_hse06": [{"charge": "+3", "sites_where_it_is_the_lowest_of_the_charges_tried_somewhere_in_the_gap": 4, "sites_by_unpaired_electrons": {"0": 4}, "bonds_of_the_added_W": {"O": {"mean_number": 5.8, "mean_length_angstrom": 1.92}}, "formation_energy_in_r2scan_ev": {"mean": -2.54, "standard_deviation": 0.45, "sites": 4}}, {"charge": "+2", "sites_by_where_its_carriers_lie": {"on or beside the defect": 4}, "sites_where_it_is_the_lowest_of_the_charges_tried_somewhere_in_the_gap": 3, "sites_by_unpaired_electrons": {"1": 4}, "sites_by_element_with_most_spin": {"W": 4}, "spin_on_the_added_W_where_the_state_has_unpaired_electrons": {"mean": 0.67, "standard_deviation": 0.04, "sites": 4}, "bonds_of_the_added_W": {"O": {"mean_number": 5.5, "mean_length_angstrom": 1.97}}, "formation_energy_in_r2scan_ev": {"mean": -0.01, "standard_deviation": 0.52, "sites": 4}}, {"charge": "+1", "sites_by_where_its_carriers_lie": {"on or beside the defect": 4}, "sites_where_it_is_the_lowest_of_the_charges_tried_somewhere_in_the_gap": 4, "sites_by_unpaired_electrons": {"0": 3, "2": 1}, "sites_by_element_with_most_spin": {"W": 1}, "spin_on_the_added_W_where_the_state_has_unpaired_electrons": {"mean": 1.36, "sites": 1}, "bonds_of_the_added_W": {"O": {"mean_number": 5.0, "mean_length_angstrom": 1.98}}, "formation_energy_in_r2scan_ev": {"mean": 2.58, "standard_deviation": 0.64, "sites": 4}}, {"charge": "0", "sites_by_where_its_carriers_lie": {"on or beside the defect": 4}, "sites_where_it_is_the_lowest_of_the_charges_tried_somewhere_in_the_gap": 4, "sites_by_unpaired_electrons": {"1": 3, "3": 1}, "sites_by_element_with_most_spin": {"W": 4}, "spin_on_the_added_W_where_the_state_has_unpaired_electrons": {"mean": 1.05, "standard_deviation": 0.68, "sites": 4}, "bonds_of_the_added_W": {"O": {"mean_number": 4.8, "mean_length_angstrom": 2.03}, "La": {"mean_number": 0.2, "mean_length_angstrom": 3.68}}, "formation_energy_in_r2scan_ev": {"mean": 5.68, "standard_deviation": 0.67, "sites": 4}}, {"charge": "−1", "sites_by_where_its_carriers_lie": {"on or beside the defect": 4}, "sites_where_it_is_the_lowest_of_the_charges_tried_somewhere_in_the_gap": 4, "sites_by_unpaired_electrons": {"2": 4}, "sites_by_element_with_most_spin": {"W": 4}, "spin_on_the_added_W_where_the_state_has_unpaired_electrons": {"mean": 1.41, "standard_deviation": 0.07, "sites": 4}, "bonds_of_the_added_W": {"O": {"mean_number": 4.2, "mean_length_angstrom": 2.05}, "La": {"mean_number": 0.2, "mean_length_angstrom": 3.47}}, "formation_energy_in_r2scan_ev": {"mean": 9.03, "standard_deviation": 0.75, "sites": 4}}], "film": {"cells": 6, "atoms_in_a_cell": {"La": 42, "O": 63}, "atoms_of_all_its_cells_by_number_of_bonds_in_r2scan": {"La": {"5": 21, "6": 139, "7": 86, "8": 6}, "O": {"3": 15, "4": 277, "5": 82, "6": 4}}, "density_in_r2scan_rvv10_g_per_cm3": 6.2, "static_dielectric_constant_in_r2scan": 27.33, "electronic_dielectric_constant_in_r2scan": 4.31, "gap_in_hse06_ev": 4.76, "gap_in_r2scan_ev": 3.74, "cells_found_to_trap_one_hole_stably_with_nothing_added_in_hse06": "6 of 6", "level_of_that_hole_above_valence_edge_in_hse06_ev": {"mean": 0.87, "standard_deviation": 0.08, "sites": 6}, "cells_found_to_trap_one_electron_stably_with_nothing_added_in_hse06": "6 of 6", "level_of_that_electron_above_valence_edge_in_hse06_ev": {"mean": 4.09, "standard_deviation": 0.18, "sites": 6}}, "run_times": ["a batch of r²SCAN relaxations in our DFT code, 199 runs (105 atoms): 15 to 1,284 s each on 16 vCPUs (AMD EPYC, Intel Xeon).", "a batch of HSE06 relaxations in our DFT code, 59 runs (105 atoms): 57 to 1,872 s each on 16 vCPUs (AMD EPYC).", "a batch of HSE06 single points in our DFT code, 6 runs (105 atoms): 519 to 1,092 s each on 16 vCPUs (AMD EPYC)."]}